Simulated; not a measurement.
{"material": "amorphous SiO₂/largely crystalline HfO₂ with an oxide layer of 75% Ti and 25% Ta", "family": "dipole layers between amorphous silica and largely crystalline hafnia", "design": {"dopant": "Ti", "codopant": "Ta", "share": 25}, "added_cations_1e14_per_cm2": {"Ta": 1.81, "Ti": 5.44}, "method": "Learned potentials made this structure. NEP89 quenched the two films, and PET-MAD relaxed them, and then, with every mass set to 25 u, melted the middle of the stack at 5000 K, held it at 3200 K for 4.5 ps, cooled it to 1400 K in 9 ps and then to 100 K, and relaxed it. r²SCAN at 500 eV (PAW, Γ point, dipole correction) then relaxed it for up to 12 steps, towards 0.12 eV/Å. Atoms tagged 0 stayed where the potentials put them, and those tagged 2 moved as one body. The undoped stacks' and crystalline oxides' values were calculated beforehand in the DFT code, with the same PAW files. A threshold shift is the vacuum step of a blank, which is the same stack with a layer of HfO₂, less this stack's.", "check_against_measurements": "This method missed its check: for six elements, differences between mean shifts were 0.32 V off, where 0.25 was allowed and predicting no change gives 0.44. That supports a large change's direction, and not its size. The other quantities are unchecked. Measured with Ti alone, in other stacks: about +0.25 V for 1 nm of its oxide (Maeng et al., Applied Physics Letters 96, 082905, 2010).", "limits": "There is no silicon channel, gate metal or fixed charge, and the layer was put at the interface by hand. The potentials have no explicit long-range electrostatics. PET-MAD's energies favour large dipoles more than r²SCAN's do, so it probably exaggerates differences between layers. The slab's free faces can set its gap. The melt's height is fixed by an assumed volume for each oxide, which the added thickness mostly repeats.", "note": "This is one small glass. Its step scatters from glass to glass by 0.6 to 1.2 V, depending on the layer, so only the mean of many is a prediction. A state's shares are as the DFT code divides it among the atoms, and another division would give other shares.", "zero_of_the_shifts": "The blank only adds HfO₂ to HfO₂, which should shift nothing, yet its vacuum step lies 0.26 ± 0.05 V from that of the stack with no layer, for an unknown cause. So the zero of these shifts is unsure by about that much, and those from the blank were mostly more negative than the measured ones.", "threshold_shift_of_all_cells_V": {"mean": -0.002, "standard_error": 0.066, "cells": 128, "mean_from_the_stack_with_no_layer": 0.263}, "r2SCAN": {"vacuum_step_hafnia_less_silica_eV": -0.299, "slab_gap_eV": 2.014, "highest_filled_state_shares": {"O": 0.95, "Si": 0.0, "Hf": 0.05, "Ti": 0.0, "Ta": 0.0}, "lowest_empty_state_shares": {"O": 0.2, "Si": 0.01, "Hf": 0.0, "Ti": 0.78, "Ta": 0.01}, "threshold_shift_V": -0.846, "largest_force_left_eV_per_angstrom": 0.053, "dopants": {"Ta": {"effective_coordination_number": 4.82, "oxygen_bond_angstrom": 1.93, "share_of_its_oxygens_on_Si": 0.3, "share_of_its_oxygens_on_Hf": 0.5}, "Ti": {"effective_coordination_number": 4.4, "oxygen_bond_angstrom": 1.87, "share_of_its_oxygens_on_Si": 0.48, "share_of_its_oxygens_on_Hf": 0.29}}, "Si_O_Si_bridges": 40, "oxygens_on_one_Si": 16, "O_O_bonds": 0}, "structure_from_the_learned_potentials": {"cell_angstrom": [10.5, 10.5, 29.0], "elements": "O O O O O O O O O Si O O Si Si O Si Si Si O O O O O O O Si O O O O O Si O O O O O O O O O O Si Si Si O Si O O O Si O O O Si Si O O Si Si Si O Si O Si Si O O Si O Si Si O Hf O O Hf Hf Hf O O Hf Hf O O O O Hf O O O O Hf Hf Hf Hf Hf O O O O Hf Hf O O O Hf O Hf O O O Hf Hf O O Hf O O Hf O Hf O O O Hf Hf O O O O O O Hf O O O O O O O O O O Ti Ta O O Ti O O O Ti O O Ta O O Ti Ti O Ti O O O O O O O", "tags": "0110111011010100010100100010011100100001110011011111110100010000010011112111221212211112112211111122211222221222112122222212122111112212221211111111111111111111111111111", "positions_angstrom": [[2.528, 2.356, 7.711], [2.414, 8.128, 10.85], [0.586, 0.004, 10.098], [9.384, 2.866, 5.438], [1.126, 1.476, 12.362], [10.381, 3.626, 11.328], [9.084, 1.851, 12.836], [5.701, 1.542, 8.096], [4.667, 2.448, 10.786], [1.436, 7.382, 9.832], [9.777, 0.232, 5.708], [1.304, 5.827, 10.28], [1.121, 2.605, 8.485], [9.051, 1.143, 14.436], [4.651, 5.591, 5.168], [5.046, 5.304, 8.322], [5.757, 1.38, 6.483], [9.85, 9.552, 9.716], [10.267, 6.33, 7.523], [8.308, 10.247, 14.045], [6.161, 8.542, 7.826], [0.676, 4.146, 8.328], [4.914, 8.384, 19.042], [8.3, 8.687, 6.156], [2.06, 7.514, 8.309], [2.782, 2.344, 6.092], [2.983, 0.241, 10.914], [6.246, 7.569, 5.383], [6.214, 5.723, 7.291], [8.508, 7.854, 12.475], [10.442, 8.051, 9.942], [10.449, 5.201, 10.941], [2.756, 3.814, 5.404], [6.211, 10.37, 6.009], [7.082, 1.844, 10.285], [10.495, 1.789, 7.643], [9.468, 9.701, 8.162], [2.093, 6.323, 5.999], [4.251, 1.66, 5.87], [4.688, 9.112, 9.902], [1.563, 2.315, 9.986], [6.917, 7.758, 10.285], [6.706, 8.83, 6.329], [8.045, 3.649, 6.024], [3.55, 9.23, 11.04], [8.687, 10.126, 10.69], [3.29, 5.213, 5.987], [10.035, 7.286, 14.57], [3.152, 3.74, 13.113], [4.831, 6.605, 9.247], [1.581, 0.98, 10.85], [5.662, 4.007, 9.094], [6.115, 7.039, 12.784], [10.299, 6.032, 12.284], [1.117, 7.121, 7.038], [7.036, 8.047, 11.871], [1.428, 1.684, 5.443], [7.371, 4.934, 5.196], [9.78, 4.975, 8.29], [0.01, 2.715, 12.638], [6.162, 5.963, 5.685], [6.855, 2.518, 6.048], [9.676, 9.382, 6.591], [8.59, 4.231, 7.464], [10.389, 1.69, 6.012], [5.671, 8.003, 9.261], [3.717, 4.89, 7.517], [0.492, 8.458, 6.346], [7.662, 6.408, 16.883], [9.291, 5.303, 9.794], [5.734, 2.437, 9.503], [9.271, 6.681, 13.321], [3.496, 9.132, 23.832], [3.758, 2.17, 16.655], [1.66, 5.702, 17.843], [0.996, 3.011, 18.999], [1.747, 2.732, 23.402], [1.748, 7.981, 23.399], [0.006, 4.414, 18.201], [6.999, 6.692, 23.768], [8.176, 2.049, 15.369], [3.496, 5.317, 22.301], [5.247, 7.98, 23.4], [0.06, 0.849, 14.81], [7.601, 9.984, 16.86], [3.572, 2.324, 18.649], [9.078, 6.133, 17.667], [0.001, 0.067, 22.301], [0.043, 7.753, 20.018], [2.112, 2.365, 15.361], [10.495, 3.882, 23.825], [5.246, 9.447, 22.012], [1.818, 1.404, 19.691], [5.235, 1.481, 19.626], [5.263, 6.491, 19.589], [2.007, 0.515, 14.493], [7.202, 3.039, 16.814], [6.898, 7.168, 18.129], [10.498, 6.693, 23.768], [3.499, 1.442, 23.774], [1.748, 4.196, 22.01], [6.685, 9.384, 18.567], [3.39, 9.516, 17.856], [8.75, 9.451, 22.008], [1.75, 1.47, 21.82], [8.751, 6.722, 21.814], [8.747, 2.73, 23.395], [10.498, 9.134, 23.826], [0.192, 9.29, 18.753], [6.994, 3.88, 23.821], [5.244, 1.468, 21.814], [6.998, 1.441, 23.765], [8.732, 6.859, 19.662], [1.724, 6.594, 19.694], [5.247, 6.719, 21.816], [2.164, 8.383, 19.048], [5.246, 2.731, 23.395], [8.747, 4.199, 22.007], [8.753, 1.471, 21.812], [10.497, 5.316, 22.3], [1.75, 6.718, 21.816], [6.998, 0.064, 22.299], [0.174, 0.243, 20.15], [3.497, 3.883, 23.827], [0.273, 8.602, 16.838], [6.996, 5.316, 22.299], [3.497, 0.065, 22.305], [7.046, 5.721, 20.19], [6.391, 2.687, 18.588], [5.127, 0.197, 17.969], [3.001, 7.944, 16.561], [3.524, 0.284, 20.19], [1.75, 9.445, 22.008], [8.749, 7.983, 23.396], [8.602, 8.804, 19.064], [3.497, 6.691, 23.771], [10.498, 1.441, 23.771], [5.245, 4.197, 22.005], [3.488, 5.71, 20.215], [6.998, 9.132, 23.825], [5.688, 9.574, 14.863], [10.341, 5.36, 19.988], [1.704, 0.165, 18.1], [4.611, 5.733, 17.877], [1.073, 7.819, 15.435], [6.299, 5.68, 14.122], [4.794, 6.252, 15.123], [5.746, 4.155, 13.265], [4.641, 2.72, 12.605], [3.25, 0.212, 16.07], [4.109, 9.116, 12.543], [7.484, 7.393, 15.581], [7.409, 9.256, 15.306], [9.017, 3.411, 17.556], [0.398, 3.619, 13.887], [3.433, 6.044, 16.481], [5.483, 2.446, 15.892], [3.8, 1.152, 13.445], [7.62, 0.791, 11.658], [5.19, 10.348, 13.335], [6.198, 1.427, 12.79], [2.112, 4.076, 14.55], [6.733, 0.111, 20.102], [3.348, 4.159, 16.099], [6.587, 9.629, 12.076], [1.663, 9.069, 14.321], [7.018, 5.05, 16.199], [8.182, 5.549, 13.729], [1.884, 5.942, 15.098]]}, "structure_after_r2SCAN": {"cell_angstrom": [10.5, 10.5, 29.0], "elements": "O O O O O O O O O Si O O Si Si O Si Si Si O O O O O O O Si O O O O O Si O O O O O O O O O O Si Si Si O Si O O O Si O O O Si Si O O Si Si Si O Si O Si Si O O Si O Si Si O Hf O O Hf Hf Hf O O Hf Hf O O O O Hf O O O O Hf Hf Hf Hf Hf O O O O Hf Hf O O O Hf O Hf O O O Hf Hf O O Hf O O Hf O Hf O O O Hf Hf O O O O O O Hf O O O O O O O O O O Ti Ta O O Ti O O O Ti O O Ta O O Ti Ti O Ti O O O O O O O", "tags": "0110111011010100010100100010011100100001110011011111110100010000010011112111221212211112112211111122211222221222112122222212122111112212221211111111111111111111111111111", "positions_angstrom": [[2.528, 2.356, 7.711], [2.432, 8.122, 10.849], [0.621, 0.006, 10.055], [9.384, 2.866, 5.438], [1.132, 1.477, 12.338], [10.385, 3.622, 11.299], [9.097, 1.851, 12.804], [5.701, 1.542, 8.096], [4.676, 2.442, 10.777], [1.446, 7.382, 9.835], [9.777, 0.232, 5.708], [1.313, 5.825, 10.271], [1.121, 2.605, 8.485], [9.066, 1.136, 14.401], [4.651, 5.591, 5.168], [5.046, 5.304, 8.322], [5.757, 1.38, 6.483], [9.872, 9.557, 9.713], [10.267, 6.33, 7.523], [8.35, 10.231, 13.987], [6.161, 8.542, 7.826], [0.676, 4.146, 8.328], [4.889, 8.446, 19.005], [8.3, 8.687, 6.156], [2.06, 7.514, 8.309], [2.782, 2.344, 6.092], [2.998, 0.237, 10.909], [6.246, 7.569, 5.383], [6.214, 5.723, 7.291], [8.538, 7.851, 12.441], [10.457, 8.055, 9.94], [10.457, 5.203, 10.934], [2.756, 3.814, 5.404], [6.211, 10.37, 6.009], [7.105, 1.85, 10.264], [10.495, 1.789, 7.643], [9.468, 9.701, 8.162], [2.093, 6.323, 5.999], [4.251, 1.66, 5.87], [4.701, 9.113, 9.899], [1.58, 2.321, 9.979], [6.933, 7.754, 10.27], [6.706, 8.83, 6.329], [8.045, 3.649, 6.024], [3.564, 9.228, 11.037], [8.718, 10.129, 10.686], [3.29, 5.213, 5.987], [10.03, 7.305, 14.558], [3.167, 3.746, 13.09], [4.831, 6.608, 9.241], [1.599, 0.98, 10.833], [5.668, 4.008, 9.084], [6.131, 7.055, 12.768], [10.324, 6.03, 12.278], [1.117, 7.121, 7.038], [7.06, 8.05, 11.858], [1.428, 1.684, 5.443], [7.371, 4.934, 5.196], [9.78, 4.975, 8.29], [0.021, 2.717, 12.614], [6.162, 5.963, 5.685], [6.855, 2.518, 6.048], [9.676, 9.382, 6.591], [8.59, 4.231, 7.464], [10.389, 1.69, 6.012], [5.679, 8.0, 9.262], [3.717, 4.89, 7.517], [0.492, 8.458, 6.346], [7.633, 6.444, 16.846], [9.293, 5.313, 9.791], [5.744, 2.438, 9.504], [9.283, 6.68, 13.309], [3.459, 9.21, 23.782], [3.78, 2.228, 16.612], [1.637, 5.797, 17.783], [0.986, 3.112, 18.964], [1.71, 2.809, 23.352], [1.71, 8.058, 23.35], [0.005, 4.492, 18.125], [6.961, 6.769, 23.719], [8.144, 2.014, 15.311], [3.459, 5.394, 22.252], [5.21, 8.057, 23.351], [0.074, 0.868, 14.79], [7.608, 10.017, 16.806], [3.567, 2.388, 18.605], [9.048, 6.183, 17.625], [-0.037, 0.145, 22.251], [0.007, 7.833, 19.987], [2.136, 2.389, 15.301], [10.457, 3.96, 23.776], [5.208, 9.525, 21.963], [1.789, 1.486, 19.642], [5.225, 1.546, 19.584], [5.226, 6.556, 19.551], [2.025, 0.524, 14.484], [7.225, 3.061, 16.755], [6.851, 7.227, 18.057], [10.46, 6.77, 23.718], [3.461, 1.52, 23.725], [1.71, 4.274, 21.96], [6.657, 9.441, 18.52], [3.361, 9.595, 17.86], [8.712, 9.529, 21.959], [1.712, 1.547, 21.77], [8.713, 6.8, 21.764], [8.71, 2.807, 23.345], [10.461, 9.212, 23.776], [0.153, 9.37, 18.724], [6.957, 3.958, 23.772], [5.206, 1.546, 21.764], [6.961, 1.519, 23.716], [8.713, 6.917, 19.627], [1.68, 6.671, 19.657], [5.21, 6.797, 21.767], [2.124, 8.456, 19.017], [5.208, 2.808, 23.346], [8.709, 4.277, 21.957], [8.715, 1.549, 21.763], [10.459, 5.394, 22.25], [1.712, 6.796, 21.767], [6.96, 0.142, 22.25], [0.144, 0.324, 20.099], [3.46, 3.961, 23.778], [0.265, 8.662, 16.797], [6.959, 5.394, 22.25], [3.46, 0.143, 22.256], [7.012, 5.801, 20.138], [6.42, 2.708, 18.524], [5.123, 0.262, 17.911], [2.987, 7.992, 16.546], [3.498, 0.343, 20.113], [1.713, 9.522, 21.958], [8.711, 8.06, 23.347], [8.567, 8.862, 19.02], [3.46, 6.769, 23.722], [10.46, 1.519, 23.722], [5.207, 4.275, 21.956], [3.448, 5.795, 20.165], [6.96, 9.21, 23.776], [5.715, 9.607, 14.846], [10.311, 5.433, 19.923], [1.665, 0.242, 18.057], [4.588, 5.767, 17.842], [1.073, 7.856, 15.417], [6.306, 5.691, 14.109], [4.784, 6.261, 15.09], [5.773, 4.164, 13.229], [4.656, 2.738, 12.604], [3.246, 0.252, 16.052], [4.13, 9.119, 12.534], [7.462, 7.4, 15.521], [7.44, 9.266, 15.268], [9.065, 3.479, 17.38], [0.401, 3.631, 13.853], [3.42, 6.102, 16.455], [5.475, 2.552, 15.808], [3.825, 1.165, 13.434], [7.638, 0.798, 11.644], [5.212, 10.359, 13.316], [6.216, 1.425, 12.757], [2.111, 4.104, 14.522], [6.696, 0.159, 20.054], [3.275, 4.198, 16.108], [6.612, 9.633, 12.05], [1.671, 9.083, 14.277], [7.002, 5.077, 16.163], [8.192, 5.552, 13.707], [1.893, 5.983, 15.04]]}, "run_times": ["melt and quench of 2 cells with the learned potential PET-MAD, 64 runs (169 atoms): 2,321 to 8,262 s each on 4 vCPUs (AMD EPYC, Intel Xeon).", "r²SCAN relaxation, 128 runs (169 atoms): 108 to 1,834 s each on 16 vCPUs (AMD EPYC, Intel Xeon).", "HSE06 single point, 4 runs (169 atoms): 456 to 996 s each on 16 vCPUs (AMD EPYC, Intel Xeon)."]}